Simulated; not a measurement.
{"formula": "KLiPuCl5", "space_group": "C2/c", "property": "band gap", "method": {"name": "HSE06, without phonons or spin–orbit coupling", "program": "dft", "known_error": "We have no test on such magnets, and in our tests on four magnetic dioxides of actinides HSE06 missed the measured gap by 0.3 eV on average."}, "notes": ["The least direct gap is taken within one spin.", "Spin–orbit coupling, which is left out, splits a partly filled f shell, and may change this gap markedly.", "Coordinates of k are in the reciprocal axes of the conventional cell.", "The remaining notes are on the crystal's structure and ground state.", "A partly filled 5f shell has several states in r²SCAN, and a calculation can end in one that is up to 0.1 eV per atom above the lowest, with another gap and another ranking of the magnetic orders.", "r²SCAN puts the filled 5f levels of plutonium too high and the empty ones too low, so the real gap may be much wider than r²SCAN's, as it was by 1.5 to 2 eV in our tests of three dioxides.", "r²SCAN+rVV10 can choose the wrong magnetic order, or give one to a crystal that really has none."], "caution": "The crystal's structure or ground state is in some doubt; see the notes after the results.", "structure": {"cell": {"a": 8.572, "b": 11.935, "c": 9.749, "beta": 111.4}, "sites": [["K", "4e", 0, 0.3624, 0.25], ["Li", "4e", 0, 0.6876, 0.25], ["Pu", "4a", 0, 0, 0], ["Cl", "4e", 0, 0.1034, 0.25], ["Cl", "8f", 0.1262, 0.199, 0.6244], ["Cl", "8f", 0.1807, 0.4302, 0.9416]], "relaxed_in": "r²SCAN+rVV10", "starting_structure": "a calculated one from the Alexandria database"}, "values": {"band_gap_eV": 3.52, "gap_type": "indirect, but nearly direct", "valence_top_at": "Γ", "conduction_bottom_at": "zone-boundary point k = (0, 1, 0)", "least_direct_gap_eV": 3.54, "least_direct_gap_at": "Γ", "band_gap_with_spin_orbit_eV": null}, "ground_state": {"method": "r²SCAN+rVV10", "program": "dft", "energy_above_hull_meV_per_atom": 69, "band_gap_eV": 1.07, "band_gap_with_spin_orbit_eV": 0.94, "magnetic_order": "ferromagnetic", "kind_of_order_is_decided_in_this_method": false}, "notes_on_the_results": {"notes": ["Both edges belong to the majority spin.", "HSE06 with spin–orbit coupling isn't set up here for magnets. The change that the coupling makes in r²SCAN+rVV10 would leave a gap of 3.39 eV, but what it does to this partly filled shell there needn't hold in HSE06.", "The remaining notes are on the crystal's structure and ground state.", "The ground state's moments on plutonium are the spins alone, without the orbital moments that spin–orbit coupling brings. The real moments on plutonium, and their order, may be quite different, or they may vanish.", "The magnetic order is undecided, since the lowest states are too close to rank with confidence."]}, "run_times": {"this_property": ["HSE06 single point with band energies, 2 runs (16 atoms, 18 k-points, bands at 4 k-points, spin-polarised): 6.4 to 11 min each on 16 vCPUs (Intel Xeon).", "PBEsol+U single point, 2 runs (16 atoms, 9 k-points, spin-polarised): 20 to 48 s each on 4 vCPUs (Intel Xeon).", "PBEsol+U search for the lowest filling of the orbitals (16 atoms, 9 k-points, spin-polarised, light settings): 76 s on 4 vCPUs (Intel Xeon).", "Together these used 4.8 vCPU-hours."]}}